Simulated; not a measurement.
{"step": "SiCl2CH3* → SiClCH3* + Cl*", "face": "W(110)", "about": "Part of a network of reactions for the thermal atomic layer deposition of W on itself. The slab was cut from the crystal at rev-vdW-DF2's lattice (a = 3.172 Å), and is 6.7 Å thick, with its lowest 50% of atoms held. In rev-vdW-DF2's tests of this slab with Cl, CO and an adatom, a finer k-mesh than the energies' moved an energy of adsorption by up to 0.04 eV (2.1%), a wider cell (where the site was the same) by 0.010 eV (0.5%), and more held layers by 0.02 eV (0.8%), where the percentages are of those energies' mean size.", "method": "Plane-wave PAW DFT in our DFT code. rev-vdW-DF2 made the structures and vibrations, from starts that learned potentials proposed, and r²SCAN+rVV10, optB88-vdW and RPBE are single points on those structures. optB88-vdW is close kin to rev-vdW-DF2, so their agreement shows little, and RPBE has no dispersion, so it binds large fragments too weakly. A star marks what is adsorbed. Each fragment is alone in its cell on a clean face, where a film that grows is crowded and rough. Energies are electronic, with no zero-point energy unless they say so. The slab is W64, with its lowest 32 atoms held, in a cell of 1.14 nm² by 25 Å, with a dipole correction. Its k-mesh is 3×3 for structures and 3×3 for energies, which are extrapolated from a Gaussian smearing of 0.2 eV. Each energy had a search for lower electronic states. rev-vdW-DF2's also tested for a magnet, and the other methods have spin only where it found one. Wavenumbers are with the slab held still, so by the reduced mass the stretch of a bond to one of its atoms is too low, by up to about half where that atom is much the lighter. Reactants and products are each at their lowest found, and apart, from runs that aren't among those timed here. Atoms count as bonded within 1.22 times the sum of their covalent radii plus 0.1 Å, and hollows of different stacking aren't told apart.", "search": "The learned potential PET-MAD began 18 scans and 40 guesses with the bonds half made, and refined the lowest, which it also tried at 24 other places. Another learned potential climbed from 32 copies of the lowest tops. DFT tried 3 of the lowest paths, and a lower one may exist. Moves between sites and conformers are taken to be faster than the step. One calculator jumped between all these structures, which is the likely cause of any warning on its trajectory's energy.", "known_errors": ["Against 15 barriers of small molecules on Ru, Rh, Ir and NiAl, derived from measurements (three are those of functionals that match molecular beams, one of them RPBE), the mean absolute error was 0.41 eV (46% of the mean size) in rev-vdW-DF2, 0.50 (55%) in r²SCAN+rVV10, 0.35 (39%) in optB88-vdW and 0.16 (18%) in RPBE. On average rev-vdW-DF2 put the 7 from the gas 0.56 eV (77%) too low, the 5 splittings on the surface 0.29 eV (31%) too low and the 3 recombinations 0.28 eV (22%) too high. In rev-vdW-DF2, 29 differences between them of over 0.2 eV (0.87 on average) were 58% off, and 86% had the right sign. So rev-vdW-DF2 missed our pass mark (0.2 eV and 25%, with differences under 50% off and 85% right in sign). RPBE met it. Trends between faces are barely tested. No measured case had a halogen, a precursor or a large ligand, or was on Mo or a silicide.", "A random 162 steps were searched again on PET-MAD alone, about three times as hard and from another seed. In rev-vdW-DF2 its top was over 0.1 eV lower (about 14% of a typical barrier) in 24, and that much higher in 11. Only 10 of the lower ones were converged saddles that lead to the products, and those were at most 0.5 eV lower.", "As a test of the program alone, VASP made r²SCAN+rVV10 single points on the same structures for 1099 steps of smaller fragments without spin. Its barriers differed from our DFT code's by a mean 0.004 eV (0.6% of their mean size), and by at most 0.03."], "outcome": "The top is a saddle that was converged on DFT's forces, with a negative curvature along its mode. DFT relaxations from its two sides gave the structures before and after it. Those could stop at 0.05 eV/Å, so either may be a shelf and no true minimum.", "top_above_the_reactants_eV": {"rev-vdW-DF2": 0.05, "r²SCAN+rVV10": 0.08, "optB88-vdW": 0.07, "RPBE": 0.14, "range": "0.09 eV, of values near zero (0.03 eV without RPBE)"}, "reaction_energy_eV": {"rev-vdW-DF2": -0.43, "r²SCAN+rVV10": -0.59, "optB88-vdW": -0.34, "RPBE": -0.39, "range": "0.25 eV, 57% of their mean size (0.25 eV without RPBE)", "signs": "agree"}, "rates": {"about": "By transition-state theory, at kT/h over the highest in free energy of the top and the two sides, with no tunnelling, diffusion or count of equivalent paths. Where two fragments meet, a constant is per site, and is to be multiplied by both coverages. The adsorbate's atoms vibrate harmonically on a rigid slab, with imaginary modes and those under 50 cm⁻¹ raised to that, which understates the entropy of what is loosely bound.", "°C": [200, 300, 400], "forward": {"rev-vdW-DF2_zero_point_change_to_the_top_eV": -0.02, "rev-vdW-DF2_prefactor_over_the_top_at_300_°C_per_s": "6.6e+12", "log10_rate_constant_per_s": {"rev-vdW-DF2": [12.5, 12.5, 12.6], "r²SCAN+rVV10": [12.2, 12.3, 12.4], "optB88-vdW": [12.3, 12.4, 12.5], "RPBE": [11.6, 11.8, 12.0], "range": [0.9, 0.7, 0.6], "range_without_RPBE": [0.3, 0.2, 0.2]}}, "backward": {"rev-vdW-DF2_zero_point_change_to_the_top_eV": 0.0, "rev-vdW-DF2_prefactor_over_the_top_at_300_°C_per_s": "1.3e+13", "log10_rate_constant_per_s": {"rev-vdW-DF2": [7.9, 8.8, 9.5], "r²SCAN+rVV10": [5.9, 7.2, 8.1], "optB88-vdW": [8.6, 9.5, 10.0], "RPBE": [7.5, 8.5, 9.2], "range": [2.7, 2.3, 1.9], "range_without_RPBE": [2.7, 2.3, 1.9]}}}, "in_rev-vdW-DF2": {"apart": {"SiCl2CH3*": "Si to 3 W; Cl to 1 W (×2)", "SiClCH3*": "Si to 3 W", "Cl*": "Cl to 3 W"}, "along_the_path": {"before": {"eV_against_the_top_on_the_structures_mesh": -0.01, "parting_Si5–Cl7_Å": 2.38, "bonded": "Si to 2 W; Cl to 1 W; Cl to 2 W"}, "top": {"eV_against_the_top_on_the_structures_mesh": 0.0, "parting_Si5–Cl7_Å": 2.62, "bonded": "Si to 2 W; Cl to 1 W; Cl to 2 W"}, "after": {"eV_against_the_top_on_the_structures_mesh": -1.95, "parting_Si5–Cl7_Å": 4.95, "bonded": "Si to 4 W; Cl to 3 W (×2)"}}, "at_the_top": {"bonds_to_the_slab_Å": {"Si5–W(s)": [2.4, 3.07], "Cl6–W(s)": [2.63], "Cl7–W(s)": [2.59, 2.63]}, "own_bonds_Å": {"C1–H2": 1.1, "C1–H3": 1.1, "C1–H4": 1.1, "C1–Si5": 1.87, "Si5–Cl6": 2.22, "Si5–Cl7": 2.62}, "bader_charge_e": -0.6, "bader_charges_e": {"C1": -0.73, "H2": 0.04, "H3": 0.04, "H4": 0.04, "Si5": 1.33, "Cl6": -0.71, "Cl7": -0.61}, "work_function_eV": {"clean": 5.02, "with_it": 4.45}, "d_band_centre_of_the_bonded_atoms_when_clean_eV": 0.0, "largest_move_of_a_slab_atom_Å": 0.09, "wavenumbers_cm-1": "95i 56 68 72 120 128 141 147 185 216 274 351 685 720 766 1214 1387 1391 2940 3020 3042", "structure_Å": "C1 0.00 0.00 3.99; H2 0.54 0.59 4.75; H3 -1.06 0.28 3.99; H4 0.08 -1.07 4.25; Si5 0.70 0.25 2.27; Cl6 2.87 0.16 2.72; Cl7 0.62 2.87 2.25; W(s) 0.05 0.15 -0.03; W(s) 2.85 0.20 0.09; W(s) -0.84 2.82 0.06; W(s) 1.94 2.80 0.02"}}, "notes": ["Past the top further bonds part, to give SiCH3* + 2 Cl*, so the path doesn't end at the equation's products, and any backward rate follows only from detailed balance."], "run_times": ["a search for a fragment's poses with the learned potential PET-MAD (71 atoms): 460 s on 16 vCPUs (Intel Xeon).", "a search for a step's saddles with the learned potential PET-MAD (71 atoms): 642 s on 16 vCPUs (AMD EPYC).", "rev-vdW-DF2 search for a saddle and its ends in our DFT code, with the learned potential PET-MAD choosing the steps (71 atoms): 5,202 s on 16 vCPUs (Intel Xeon).", "rev-vdW-DF2 relaxation of a slab in our DFT code (64 atoms): 78 s on 16 vCPUs (Intel Xeon).", "rev-vdW-DF2 single point on a slab in our DFT code, with a search for lower electronic states, 3 runs (64 to 71 atoms): 122 to 1,122 s each on 16 vCPUs (AMD EPYC, Intel Xeon).", "r²SCAN+rVV10 single point on a slab in our DFT code, with a search for lower electronic states, 2 runs (64 to 71 atoms): 151 to 277 s each on 16 vCPUs (AMD EPYC, Intel Xeon).", "optB88-vdW single point on a slab in our DFT code, with a search for lower electronic states, 2 runs (64 to 71 atoms): 45 to 355 s each on 16 vCPUs (AMD EPYC, Intel Xeon).", "RPBE single point on a slab in our DFT code, with a search for lower electronic states, 2 runs (64 to 71 atoms): 29 to 121 s each on 16 vCPUs (AMD EPYC, Intel Xeon).", "searches for saddles and their ends with a learned potential, and not DFT (71 atoms): 33 s on one shared H100.", "rev-vdW-DF2 force constants of an adsorbate by finite differences in our DFT code, 2 runs (71 atoms): 874 to 976 s each on 16 vCPUs (AMD EPYC, Intel Xeon)."]}